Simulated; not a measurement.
{"formula": "MoIr", "space_group": "Pmma", "property": "vacancy", "of": {"defect": "Mo vacancy", "charge": 0}, "method": {"name": "r²SCAN supercell, relaxed in a fixed cell", "program": "dft", "known_error": "In 25 pure metals the vacancy's energy was 0.3 eV from the measured one on average and up to 1.1 eV off; no alloy or metallic compound was checked, and of magnetic compounds only two oxides, whose O vacancies were 0.3 and 0.9 eV too high."}, "notes": ["It is in a supercell of 48 atoms that repeats every 9.6 Å.", "In the compound the chemical potential of Mo is at most its element's, and wherever it is lower, the vacancy costs less by as much.", "The values leave out spin–orbit coupling."], "structure": {"cell": {"a": 4.43, "b": 2.76, "c": 4.819}, "sites": [["Mo", "2e", 0.25, 0, 0.1707], ["Ir", "2f", 0.25, 0.5, 0.6756]], "relaxed_in": "r²SCAN", "starting_structure": "a measured one from the Crystallography Open Database"}, "values": {"formation_energy_with_its_atom_put_in_its_element_eV": 3.33, "the_same_with_no_atom_moved_eV": 3.57, "element_as": "bcc Mo (space group Im-3m)", "change_of_net_moment_muB": 0.0}, "ground_state": {"method": "r²SCAN", "program": "dft", "energy_above_hull_meV_per_atom": 0, "magnetic_order": "none"}, "notes_on_the_results": {"notes": ["Relaxing moves the nearest atoms: 8 Ir by 0.01 Å inwards on average; 4 Mo by 0.06 Å inwards on average.", "A learned potential (PET-OMat) gave DFT its first guess, and found no other low minimum by pushing the atoms around this vacancy."]}, "run_times": {"this_property": ["The learned potential PET-OMat, relaxations of a supercell with a vacancy (47 atoms, 1 defect position): 22 s on 16 vCPUs (AMD EPYC).", "r²SCAN relaxation in a fixed cell, 2 runs (3×3×3 k-mesh): 43 s (48 atoms, 4 steps) and 62 s (47 atoms, 6 steps) on 16 vCPUs (AMD EPYC).", "r²SCAN single point, 4 runs (47 atoms): from 24 s (3×3×3 k-mesh) to 2.3 min (6×6×6 k-mesh) on 16 vCPUs (AMD EPYC), summing to 4.6 min.", "r²SCAN single point, 2 runs (4 atoms): 5 s (324 k-points) and 16 s (2,592 k-points) on 4 vCPUs (AMD EPYC).", "Together these used 1.8 vCPU-hours.", "Its runs, timed or not, include those on the perfect crystal, but not any shared ones behind its element's energy."]}}